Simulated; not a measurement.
{"formula": "MnCoAs2", "space_group": "Pnnm", "property": "electric field gradients and quadrupole couplings", "method": {"name": "r²SCAN", "program": "dft", "known_error": "In our tests on 74 crystals, none a known magnet or with a U, 83 quadrupole couplings lay typically 10% from the measured ones, but small ones can be far off, and in four salts with nearly degenerate d orbitals Fe's Mössbauer splittings were mostly 1.6 to 3 times too large."}, "notes": ["The gradients are for atoms at rest. Vzz is the tensor's principal value of largest size. A coupling is the size of eQVzz/h, for the isotope's tabulated quadrupole moment Q (Stone, IAEA, INDC(NDS)-0833, 2021).", "The gradients are those of the magnetic state, whose order, uneven filling of the orbitals or slight distortion can give a site a gradient or an asymmetry that the structure's symmetry forbids. Where it makes a site's atoms differ, the largest is given. An NQR line leaves out the hyperfine field of that order, which would split it.", "The remaining notes are on the crystal's structure and ground state.", "The crystal's relaxation began in space group Pmn2_1 with 8 atoms in the primitive cell, and ended within 0.03 Å of the higher symmetry of space group Pnnm.", "r²SCAN puts the magnetic metals Cr, Fe and Co too low in energy beside many of their compounds, so one that has been made can seem unstable, most of all where that element is among its competing phases.", "r²SCAN can give a metal moments that are too large, or that the real one lacks, and can choose the wrong order."], "caution": "Some of these results are doubtful; see the notes after them.", "structure": {"cell": {"a": 5.23, "b": 6.378, "c": 3.723}, "sites": [["Mn", "2a", 0, 0, 0], ["Co", "2d", 0, 0.5, 0.5], ["As", "4g", 0.2348, 0.3387, 0]], "relaxed_in": "r²SCAN", "starting_structure": "a calculated one from the Open Quantum Materials Database"}, "values": {"sites": {"Mn": {"Vzz_1e21_V_per_m2": -3.61, "asymmetry": 0.17, "isotope": "55Mn", "quadrupole_coupling_size_MHz": 28.8, "highest_NQR_line_MHz": 8.59}, "Co": {"Vzz_1e21_V_per_m2": 2.31, "asymmetry": 0.41, "isotope": "59Co", "quadrupole_coupling_size_MHz": 23.5, "highest_NQR_line_MHz": 4.94}, "As": {"Vzz_1e21_V_per_m2": 5.91, "asymmetry": 0.01, "Vzz_axis": "at 50° to its shortest bond (to Co)", "isotope": "75As", "quadrupole_coupling_size_MHz": 44.4, "highest_NQR_line_MHz": 22.2}}}, "ground_state": {"method": "r²SCAN", "program": "dft", "energy_above_hull_meV_per_atom": 60, "magnetic_order": "ferromagnetic"}, "notes_on_the_results": {"notes": ["Among the atoms of As, Vzz lies along 2 different directions.", "By Löwdin's projections, As's p orbital along the axis of Vzz holds 1.23 electrons, and the two across it 1.30 each on average. These counts move charge from anions to cations, so they compare only between sites with like neighbours, and to about 0.03 electron. In our tests an imbalance of under 0.2 electron followed the gradient poorly.", "At Mn and Co, a coarser mesh of k-points may change the gradient by up to a quarter, or by 0.04 × 10²¹ V/m² where it is small."]}, "run_times": {"this_property": ["r²SCAN single point with electric field gradients, 2 runs (8 atoms, spin-polarised): 78 s (1,512 k-points) and 2.5 min (2,970 k-points) on 16 vCPUs (Intel Xeon).", "r²SCAN single point (8 atoms, 700 k-points, spin-polarised): 50 s on 16 vCPUs (Intel Xeon).", "Together these used 73 vCPU-minutes."]}}